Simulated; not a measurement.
{"formula": "YBO3", "space_group": "R-3c", "property": "Bader charges", "method": {"name": "r²SCAN, with Bader's analysis of the density", "program": "our DFT code", "known_error": "In our tests on over 100 crystals, our DFT code's and VASP's mean charges of an element differed by 0.01 e in the median, and by about 0.3 e at most, in perchlorates, where our DFT code's match a calculation with all the electrons."}, "notes": ["A Bader charge is not an oxidation state: in a salt it's usually smaller, and in an alloy it also counts how the atoms share the space.", "Our own script averages the atoms' charges, and gives any maximum of the density on a bond between two like atoms of a non-metal or metalloid to those atoms.", "The remaining notes are on the crystal's structure and ground state.", "The gap in r²SCAN is typically 20 to 30% too narrow, by our tests."], "structure": {"cell": {"a": 4.975, "c": 16.631}, "sites": [["Y", "6b", 0, 0, 0], ["B", "6a", 0, 0, 0.25], ["O", "18e", 0.277, 0, 0.25]], "relaxed_in": "r²SCAN", "starting_structure": "a calculated one from the Alexandria database"}, "values": {"mean_charges_e": {"Y": 2.33, "B": 2.41, "O": -1.58}, "mean_basin_volumes_Å3": {"Y": 12.5, "B": 1.6, "O": 15.1}}, "ground_state": {"method": "r²SCAN", "program": "our DFT code", "energy_above_hull_meV_per_atom": 32, "magnetic_order": "none"}, "notes_on_the_results": {"notes": ["The remaining notes are on the crystal's structure and ground state.", "The crystal lies 32 meV per atom above another structure of this formula, one from the Materials Project in space group Cmcm."]}, "run_times": {"this_property": ["Our DFT code, r²SCAN single point with Bader charges (10 atoms, 320 k-points): 9 s on 4 vCPUs (AMD EPYC)."]}}